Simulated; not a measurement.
{"formula": "BeO", "space_group": "P6_3mc", "property": "the elastic constants, and the bulk, shear and Young's moduli, in a hybrid", "method": {"name": "small strains in a hybrid, starting from the crystal as relaxed in HSEsol", "program": "dft", "run_in": "HSEsol", "as_run": ["The DFT code strained the relaxed crystal in HSEsol. Its stresses are corrected for a coarse k-mesh by runs of r²SCAN."], "in_general": "The crystal is strained slightly along each independent direction, in the hybrid that relaxed it and its own magnetic order. Each cell's atoms are relaxed on a coarse k-mesh, and r²SCAN's change of stress on a fine one corrects for that, except in a magnetic or correlated insulator, or where a strain nearly closes r²SCAN's gap. The moduli are Hill's means at 0 K. The DFT code relaxes the crystal and each strained cell's atoms, and gives the stresses. Our own scripts combine them and fit the constants."}, "notes": ["The DFT code strained the relaxed crystal in HSEsol. Its stresses are corrected for a coarse k-mesh by runs of r²SCAN."], "values": {"bulk_modulus_in_GPa": 234, "shear_modulus_in_GPa": 168, "Young's_modulus_in_GPa": 406}, "structure": {"cell": {"a": 2.673, "c": 4.338}, "sites": [["Be", "2b", "1/3", "2/3", 0], ["O", "2b", "1/3", "2/3", 0.3779]], "relaxed_in": "HSEsol", "starting_structure": "a measured one from the Crystallography Open Database"}, "notes_on_the_results": {"notes": ["Elastic constants in GPa (atoms relaxed under strains of about 1%, x along a and y in the plane of a and b): C₁₁ = 472, C₁₂ = 135, C₁₃ = 96.1, C₃₃ = 512, C₄₄ = 150.", "A polycrystal, by Hill's mean: bulk modulus 234 GPa, shear modulus 168 GPa, Young's modulus 406 GPa, Poisson's ratio 0.21.", "Held at the hybrid's lattice and not its own, and with its atoms relaxed, r²SCAN gives a bulk modulus of 243 GPa and a shear modulus of 171 GPa."]}, "run_times": {"this_calculation": ["r²SCAN relaxation in a fixed cell for the elastic constants, 5 runs (4 atoms, 847 k-points): from 4 s (3 steps) to 12 s (4 steps) on 4 vCPUs (AMD EPYC), summing to 36 s.", "HSEsol relaxation in a fixed cell for the elastic constants, 4 runs (4 atoms, 144 k-points): from 2 s (1 step) to 5 s (2 steps) on 16 vCPUs (AMD EPYC), summing to 14 s.", "r²SCAN single point for the elastic constants, 8 runs (4 atoms): from 1 s (144 k-points) to 2 s (847 k-points) on 4 vCPUs (AMD EPYC), summing to 10 s.", "Together these used 6.8 vCPU-minutes."]}}